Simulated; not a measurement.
{"formula": "LaNbO4", "space_group": "I4_1/a", "property": "vacancy", "of": {"defect": "O vacancy", "charge": 0}, "method": {"name": "r²SCAN supercell, relaxed in a fixed cell", "program": "dft", "known_error": "In 25 pure metals the vacancy's energy was 0.3 eV from the measured one on average and up to 1.1 eV off, and O's in twelve oxides 0.8 eV and up to 1.9; no alloy or metallic compound was checked, and of magnetic compounds only two oxides, whose O vacancies were 0.3 and 0.9 eV too high."}, "notes": ["It is in a supercell of 60 atoms that repeats every 10.3 Å.", "In the compound the chemical potential of O is at most its element's, and wherever it is lower, the vacancy costs less by as much.", "Only the neutral defect was calculated, though in a crystal with a gap a charged one may cost less.", "The remaining notes are on the crystal's structure and ground state.", "In a wide-gap oxide of Ti, V, Nb, Ta, Mo or W, the gap in r²SCAN is typically 0 to 15% below the measured edge of absorption, by our tests."], "structure": {"origin_choice": 2, "cell": {"a": 5.406, "c": 11.625}, "sites": [["La", "4a", 0, 0.25, 0.125], ["Nb", "4b", 0, 0.25, 0.625], ["O", "16f", 0.1609, 0.0067, 0.7109]], "relaxed_in": "r²SCAN", "starting_structure": "a calculated one from the Materials Project"}, "values": {"formation_energy_with_its_atom_put_in_its_element_eV": 6.29, "the_same_with_no_atom_moved_eV": 6.38, "element_as": "O₂ molecules", "change_of_net_moment_muB": 0.0}, "ground_state": {"method": "r²SCAN", "program": "dft", "energy_above_hull_meV_per_atom": 0, "magnetic_order": "none"}, "notes_on_the_results": {"notes": ["Relaxing moves the nearest atom, Nb, by 0.04 Å inwards.", "The crystal's gap in r²SCAN is 4.68 eV, and the vacancy leaves 2.0 electrons in it, about 3.1 eV above the valence band.", "A learned potential (PET-OMat) gave DFT its first guess, and found no other low minimum by pushing the atoms around this vacancy."]}, "run_times": {"this_property": ["The learned potential PET-OMat, relaxations of a supercell with a vacancy (59 atoms, 1 defect position): 77 s on 16 vCPUs (AMD EPYC).", "r²SCAN relaxation in a fixed cell, 2 runs (2×2×2 k-mesh): 37 s (60 atoms, 5 steps) and 41 s (59 atoms, 8 steps) on 16 vCPUs (AMD EPYC).", "r²SCAN single point, 4 runs (59 atoms): from 17 s (2×2×2 k-mesh) to 58 s (3×3×3 k-mesh) on 16 vCPUs (AMD EPYC), summing to 2.8 min.", "r²SCAN single point, 2 runs (12 atoms): 6 s (40 k-points) and 8 s (135 k-points) on 4 vCPUs (AMD EPYC).", "Together these used 87 vCPU-minutes.", "Its runs, timed or not, include those on the perfect crystal, but not any shared ones behind its element's energy."]}}